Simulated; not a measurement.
{"formula": "Sr4Ca5", "space_group": "I4/mmm", "property": "surface energy and work function", "of": {"face": "(1 1 0)", "termination": "Sr2Ca, with 3 Ca at 2.83 Å beneath it as cut"}, "method": {"name": "r²SCAN on a slab", "program": "dft", "known_error": "In our r²SCAN tests, work functions were 0.2 eV too low on average and up to 0.7 (37 faces of 16 crystals), and five elements' mean surface energies within 21% of measurement; compounds' are untested."}, "notes": ["The surface stress is rough: in our test on one face of a metal, it went from 0.8 to 1.9 N/m with the mesh and the thickness.", "The cut breaks 11.8 Sr–Sr (4.21 to 4.29 Å), 7.9 Sr–Ca (4.14 Å) and 3.9 Ca–Ca (4.19 Å) bonds per nm², for the two new faces together.", "The slab is bare and stoichiometric. A learned potential (PET-OMat) chose its cut and starting positions, from which r²SCAN relaxed it. A reconstruction may have been missed, and no other thickness was tried."], "caution": "Some of these results are doubtful; see the notes after them.", "values": {"surface_energy_J_per_m2": 0.39, "work_function_eV": 2.61, "tensile_surface_stress_averaged_over_directions_N_per_m": 0.1, "outer_atoms_move_out_from_slab_middle_A": {"Sr": -0.01, "Ca": -0.32}}, "structure": {"cell": {"a": 12.277, "c": 5.836}, "sites": [["Sr", "8i", 0.3252, 0, 0], ["Ca", "2a", 0, 0, 0], ["Ca", "8h", 0.3367, 0.3367, 0]], "relaxed_in": "r²SCAN", "starting_structure": "a calculated one from the Alexandria database", "slab": {"atoms": 18, "thickness_A": 17.4, "surface_cell": {"a": 5.84, "b": 9.16, "gamma": 71.4}}}, "ground_state": {"method": "r²SCAN", "program": "dft", "energy_above_hull_meV_per_atom": 26, "magnetic_order": "ferromagnetic", "kind_of_order_is_decided_in_this_method": false}, "notes_on_the_results": {"notes": ["The slab loses the crystal's weak moments, of up to 0.06 μB, so its energy is counted from the crystal without them. A run can lose moments even where they would lower its energy, so a slab with moments may be lower.", "The atoms of so soft a crystal can stay where the learned potential left them, with forces under the limit, so the outer atoms' moves are unsure.", "The remaining notes are on the crystal's structure and ground state.", "The magnetic order is undecided, since the lowest states are too close to rank with confidence. DFT often gives a metal weak moments that the real one lacks, so this one's may not be real."]}, "run_times": {"this_property": ["The learned potential PET-OMat, first guess at the structure, which DFT may not use (9 atoms): 6 s on 4 vCPUs (Intel Xeon).", "The learned potential PET-OMat, screening and relaxations of candidate slabs, 4 runs (at most 96 atoms): from 21 s (1 face) to 89 s (13 faces) on 16 vCPUs, summing to 3.2 min.", "r²SCAN relaxation in a fixed cell, 6 runs (spin-polarised, cell with vacuum): from 2.7 min (18 atoms, 21 k-points, 4 steps) to 11 min (36 atoms, 12 k-points, 5 steps) on 16 vCPUs (Intel Xeon), summing to 37 min.", "r²SCAN single point, 16 runs: from 45 s (9 atoms, 480 k-points) to 20 min (36 atoms, 20 k-points, spin-polarised, cell with vacuum) on 16 vCPUs, summing to 2.1 h.", "Together these used 44 vCPU-hours.", "These runs were for 5 cuts of its faces together."]}}